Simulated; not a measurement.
{"series": "Knocking In, kicked with any ligands of its own, off a rearranged form of amorphous InGaZnO₄ with OH, along the normal, after a modification (OH replaced by F)", "what_changes": "the coverage, and with it the site", "about": "These values are gathered from the members' own records, and the series may have further members that aren't given here. A pair of members is compared in the methods that have both. The methods disagree on it if two put it in opposite orders, each by more than any stated margin, and it's otherwise too close to tell if one is within that margin. Signs are counted likewise. A percentage is null where the mean size is within the margin. Agreement between methods doesn't show that they're right.", "quantities": [{"quantity": "the least kick that takes it off, in eV", "methods_and_checks": ["Molecular dynamics in r²SCAN in VASP, on few k-points, with each threshold found to within 3%. Where surfaces are compared, each has one site, chosen for its few bonds to the host, and beside a foreign atom if any is. It needn't be the easiest site. A group's atoms all get the same velocity, and the threshold for a recoil of just one of them could be quite different. A sample was searched again in other functionals. Three thresholds in r²SCAN were checked against electron-beam damage. A threshold's largest part is the energy to free an atom, which was checked by 24 elements' cohesive energies, without zero-point or spin–orbit terms. In r²SCAN those are a mean of 0.36 eV (6%) off, and the differences between elements 0.51 eV (25%), of which 94% have the right sign. The three thresholds meet the marks that were set beforehand, and those differences miss theirs, of 20%. Neither check has a surface of this sort, so it's unchecked."], "members": [{"member": "none: In from atom 69, with 6 bonds to O", "note": "In(OH)₃ leaves. Its own record lists doubts.", "r²SCAN": 9.97}, {"member": "2 in the cell, or 1.7 per nm²: InF from atom 69, with 5 bonds to O", "note": "InF(OH)₂ leaves. Its own record lists doubts.", "r²SCAN": 9.19}, {"member": "4 in the cell, or 3.4 per nm²: InF from atom 69, with 5 bonds to F and O", "note": "InF₂(OH) leaves. After a weaker kick it comes back while moving fast sideways, and might then bounce off. Its own record lists doubts.", "r²SCAN": 8.75}]}, {"quantity": "the frozen removal energy, in eV", "methods_and_checks": ["In VASP, on few k-points. The energy to take the kicked atoms far away with every atom frozen, theirs and the slab's, as single points on the r²SCAN structure. The slab and the free atoms are each neutral, and each the lowest that a few starting spins led to. The other methods start from r²SCAN's electronic states, and only rVV10 has long-range dispersion. Nothing relaxes, so it's more than a desorption energy. It can't be measured."], "members": [{"member": "none: In from atom 69, with 6 bonds to O", "note": "Its own record lists doubts.", "r²SCAN": 12.39, "r²SCAN+rVV10": 12.69, "PBEsol": 12.1, "RPBE": 10.17, "HSE06": 12.78}, {"member": "2 in the cell, or 1.7 per nm²: InF from atom 69, with 5 bonds to O", "note": "Its own record lists doubts.", "r²SCAN": 8.31, "r²SCAN+rVV10": 8.64, "PBEsol": 7.83, "RPBE": 6.22, "HSE06": 8.52}, {"member": "4 in the cell, or 3.4 per nm²: InF from atom 69, with 5 bonds to F and O", "note": "Its own record lists doubts.", "r²SCAN": 8.19, "r²SCAN+rVV10": 8.53, "PBEsol": 7.72, "RPBE": 6.03, "HSE06": 8.35}], "agreement": {"margin": 0.1, "all methods": {"on_each_member's_sign": {"agree": 3, "disagree": 0}, "on_each_pair's_order": {"agree": 3, "disagree": 0}}, "r²SCAN+rVV10 against r²SCAN": {"on_each_member's_sign": {"agree": 3, "disagree": 0}, "on_each_pair's_order": {"agree": 3, "disagree": 0}, "mean_difference": 0.323, "mean_absolute_difference_as_percent_of_the_mean_size": 3.4, "mean_absolute_difference_in_changes_between_members_as_percent_of_their_mean_size": 1.0}, "PBEsol against r²SCAN": {"on_each_member's_sign": {"agree": 3, "disagree": 0}, "on_each_pair's_order": {"agree": 3, "disagree": 0}, "mean_difference": -0.413, "mean_absolute_difference_as_percent_of_the_mean_size": 4.3, "mean_absolute_difference_in_changes_between_members_as_percent_of_their_mean_size": 4.5}, "RPBE against r²SCAN": {"on_each_member's_sign": {"agree": 3, "disagree": 0}, "on_each_pair's_order": {"agree": 3, "disagree": 0}, "mean_difference": -2.16, "mean_absolute_difference_as_percent_of_the_mean_size": 22.4, "mean_absolute_difference_in_changes_between_members_as_percent_of_their_mean_size": 3.1}, "HSE06 against r²SCAN": {"on_each_member's_sign": {"agree": 3, "disagree": 0}, "on_each_pair's_order": {"agree": 3, "disagree": 0}, "mean_difference": 0.253, "mean_absolute_difference_as_percent_of_the_mean_size": 2.6, "mean_absolute_difference_in_changes_between_members_as_percent_of_their_mean_size": 5.5}}}]}